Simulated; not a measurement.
{"formula": "FePd15Bi4", "space_group": "P4/mmm", "property": "relaxed structure and formation energy", "method": {"name": "r²SCAN", "program": "dft", "known_error": "On magnetic metals in our tests, it missed measured formation enthalpies by 0.08 eV per atom and volumes by 2% on average. Its competing phases and elements may have used any of our builds. Put on one zero, their energies agreed within 0.13 meV per atom in nine of ten, but about one magnetic run in fifty ended in another state."}, "notes": ["A learned potential took the relaxation's first steps, and DFT finished it. No distortion of lower symmetry was looked for, except any that an order of spins or orbitals brings, so the crystal may be unstable against one.", "The values with spin–orbit coupling rest on a further run, with no atom moved and the spins started along c. All the others leave it out. In our tests on four compounds of Pb, formation energies lay 0.12 eV per atom below measured enthalpies on average without the coupling, and 0.03 below with it.", "The hull is built from a list of measured and predicted phases of these elements, in the same method. Most of those were relaxed by a learned potential and then loosely by DFT, which in a few left the potential's cell as it was.", "In our tests the cohesive energies of 22 transition metals missed by 0.4 eV per atom on average, and a compound carries its elements' errors in proportion.", "Without spin–orbit coupling, which lowers free atoms of Tl, Pb, Bi and Po, the cohesive energy is too high.", "The states at the Fermi level are averaged over about 0.1 eV.", "A label such as Pd1 counts that element's sites, in the structure's order.", "Our list of phases has no other structure of this formula, so none was compared.", "r²SCAN puts the magnetic metals Cr, Fe and Co too low in energy beside many of their compounds, so one that has been made can seem unstable, most of all where that element is among its competing phases. In our tests, the formation energies of CoSb, Co₂P, Zr₂Co, HfCo₂, FeGe, FeSi and Cr₃Si lay about 0.1 to 0.2 eV per atom above measured ones, but those of Pt's alloys with Cr or Fe (CrPt₃, FePt, FePt₃ and Fe₃Pt) lay about as far below.", "r²SCAN can give a metal moments that are too large, or that the real one lacks, and can choose the wrong order."], "caution": "Some of these results are doubtful; see the notes after them.", "structure": {"cell": {"a": 4.069, "c": 20.146}, "sites": [["Fe", "1a", 0, 0, 0], ["Pd", "1c", 0.5, 0.5, 0], ["Pd", "2e", 0, 0.5, 0.5], ["Pd", "2h", 0.5, 0.5, 0.1957], ["Pd", "2h", 0.5, 0.5, 0.3985], ["Pd", "4i", 0, 0.5, 0.089], ["Pd", "4i", 0, 0.5, 0.2956], ["Bi", "2g", 0, 0, 0.1884], ["Bi", "2g", 0, 0, 0.3963]], "relaxed_in": "r²SCAN", "before_relaxation": {"source": "a calculated one from the Alexandria database", "space_group": "P4/mmm", "cell": {"a": 4.099, "c": 20.373}, "sites": [["Fe", "1a", 0, 0, 0], ["Pd", "1c", 0.5, 0.5, 0], ["Pd", "2e", 0, 0.5, 0.5], ["Pd", "2h", 0.5, 0.5, 0.1953], ["Pd", "2h", 0.5, 0.5, 0.3983], ["Pd", "4i", 0, 0.5, 0.0889], ["Pd", "4i", 0, 0.5, 0.2954], ["Bi", "2g", 0, 0, 0.1885], ["Bi", "2g", 0, 0, 0.3964]]}}, "values": {"formation_energy_eV_per_atom": -0.204, "energy_above_hull_meV_per_atom": 20, "cohesive_energy_eV_per_atom": 3.97, "band_gap_eV": 0.0, "states_at_fermi_level_per_eV_per_atom": 0.54, "unenhanced_sommerfeld_coefficient_mJ_per_K2_per_mol_of_atoms": 1.28, "density_g_per_cm3": 12.39, "volume_Å3_per_atom": 16.67, "magnetic_order": "ferromagnetic", "kind_of_order_is_decided_in_this_method": false, "net_moment_μB_per_formula_unit": 4.04, "formation_energy_with_spin_orbit_eV_per_atom": -0.161, "band_gap_with_spin_orbit_eV": 0.0, "states_at_fermi_level_with_spin_orbit_per_eV_per_atom": 0.57, "dimensions_of_bonding": 3, "is_polar": false, "nearest_neighbours_Å": {"Fe–Pd": 2.71, "Pd–Pd": 2.71, "Pd–Bi": 2.85}, "neighbours": {"Fe": "12 Pd (8 at 2.71 and 4 at 2.88 Å) [cuboctahedron]", "Pd1": "8 Pd at 2.71 Å and 4 Fe at 2.88 Å [cuboctahedron]", "Pd2 and Pd6": "8 Pd at 2.86 to 2.90 Å and 4 Bi at 2.87 to 2.97 Å [cuboctahedron]", "Pd3 and Pd4": "8 Pd at 2.86 to 2.96 Å and 4 Bi at 2.88 Å [cuboctahedron]", "Pd5": "2 Fe at 2.71 Å, 8 Pd (2 at 2.71, 4 at 2.88 and 2 at 2.96 Å) and 2 Bi at 2.85 Å [cuboctahedron]", "Bi1 and Bi2": "12 Pd at 2.85 to 2.97 Å [cuboctahedron]"}, "shortest_distances_of_other_pairs_Å": {"Fe–Bi": 3.8}, "lowest_mixture_of_other_formulas": [{"formula": "Pd3Bi", "space_group": "Pmma", "share_of_atoms": 0.6, "formation_energy_eV_per_atom": -0.239, "structure_is_from": "the Materials Project"}, {"formula": "Fe2Pd7", "space_group": "Fmmm", "share_of_atoms": 0.225, "formation_energy_eV_per_atom": -0.157, "structure_is_by_analogy": true}, {"formula": "Pd5Bi2", "space_group": "C2/m", "share_of_atoms": 0.175, "formation_energy_eV_per_atom": -0.256, "structure_is_from": "the Materials Project"}], "energy_above_that_mixture_meV_per_atom": 20}, "notes_on_the_results": {"notes": ["The formation energy is relative to ferromagnetic bcc Fe, fcc Pd (ferromagnetic in r²SCAN, unlike the real metal; the moments lower that metal by about 10 meV per Pd atom) and rhombohedral Bi.", "The magnetic order is undecided, since the lowest states are too close to rank with confidence."]}, "run_times": {"relaxation_and_ground_state": ["The learned potential PET-OMat, first guess at the structure, which DFT may not use (20 atoms): 8 s on 4 vCPUs (AMD EPYC).", "r²SCAN single point, 4 runs (20 atoms): from 39 s (32 k-points, spin-polarised) to 71 s (100 k-points, spin-polarised, light settings) on 4 vCPUs (Intel Xeon), summing to 3.6 min.", "r²SCAN single point, 10 runs (spin-polarised): from 21 s (20 atoms, 128 k-points, light settings) to 6.4 min (80 atoms, 32 k-points, light settings) on 16 vCPUs (Intel Xeon), summing to 15 min.", "r²SCAN relaxation (20 atoms, 128 k-points, spin-polarised, 5 steps): 39 s on 16 vCPUs (Intel Xeon).", "r²SCAN single point with band energies (20 atoms, 676 k-points, bands at 96 k-points, spin-polarised): 2.4 min on 16 vCPUs (Intel Xeon).", "r²SCAN single point with density of states (20 atoms, 50 k-points, 400-point k-mesh for the density of states, spin-polarised): 46 s on 16 vCPUs (Intel Xeon).", "r²SCAN+SOC single point with density of states (20 atoms, 50 k-points, 400-point k-mesh for the density of states): 3.6 min on 16 vCPUs (Intel Xeon).", "Together these used 6.3 vCPU-hours."]}}